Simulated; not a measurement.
{"formula": "Mg3TiPd4", "space_group": "P4/mmm", "property": "plasma frequency and Fermi velocity", "method": {"name": "r²SCAN", "program": "The DFT code and BoltzTraP2 26.3.1", "known_error": "In our tests on 28 metals, its plasma frequencies missed the measured ones by 13% in the median and were mostly too high, most of all in the magnets Fe and FeSn, at 1.7 and 2.6 times the measured."}, "notes": ["BoltzTraP2 interpolated the bands from 960 irreducible k-points. The sums over the Fermi surface are at 300 K, without spin–orbit coupling. The plasma frequency is Drude's, unscreened. All electrons are taken to have one mean free path λ, which isn't calculated. Correlations that make electrons heavier are left out."], "values": {"plasma_frequency_eV": 4.85, "rms_fermi_velocity_1e5_m_per_s": 4.83, "resistivity_times_mean_free_path_1e-16_ohm_m2": 11.1, "lowest_plasma_frequency_eV": 4.79, "highest_plasma_frequency_eV": 4.89, "resistivity_times_mean_free_path_along_best_axis_1e-16_ohm_m2": 11.0, "resistivity_times_mean_free_path_along_worst_axis_1e-16_ohm_m2": 11.1}, "structure": {"cell": {"a": 3.127, "c": 12.975}, "sites": [["Mg", "1a", 0, 0, 0], ["Mg", "2g", 0, 0, 0.2496], ["Ti", "1b", 0, 0, 0.5], ["Pd", "2h", 0.5, 0.5, 0.1254], ["Pd", "2h", 0.5, 0.5, 0.3839]], "relaxed_in": "r²SCAN", "starting_structure": "a calculated one from the Alexandria database"}, "ground_state": {"method": "r²SCAN", "program": "dft", "energy_above_hull_meV_per_atom": 7, "magnetic_order": "none"}, "notes_on_the_results": {"notes": ["The plasma frequency is 4.89 eV in the ab plane and 4.79 along c, with a root mean square of 4.85. On their own k-mesh, these sums have 0.61 states per eV and atom at the Fermi level.", "The resistivity times λ is 11.0 × 10⁻¹⁶ Ω m² in the ab plane and 11.1 along c, with a harmonic mean of 11.1."]}, "run_times": {"this_property": ["r²SCAN single point with band energies, 2 runs (8 atoms, 324 k-points): 18 s (bands at 77 k-points) and 21 s (bands at 180 k-points) on 4 vCPUs (AMD EPYC).", "r²SCAN single point with band energies, 5 runs (8 atoms, 324 k-points): from 12 s (bands at 396 k-points) to 16 s (bands at 960 k-points) on 16 vCPUs (AMD EPYC), summing to 70 s.", "BoltzTraP2, band interpolation and Boltzmann transport, 4 runs (8 atoms): from 6 s (8 bands, 77 irreducible k-points) to 14 s (8 bands, 960 irreducible k-points) on 4 vCPUs, summing to 37 s.", "Together these used 24 vCPU-minutes."]}}